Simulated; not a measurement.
{"formula": "CaLa2RhO6", "space_group": "P2_1/c", "property": "a calculation that gave no result", "of": {"calculation": "magnetocrystalline anisotropy", "settings": {"functional": "r2SCAN", "self-consistent": false}}, "method": {"name": "magnetocrystalline anisotropy, for the crystal as relaxed in r²SCAN", "program": "dft"}, "notes": ["The remaining notes are on the crystal's structure and ground state.", "r²SCAN can choose the wrong magnetic order, or give one to a crystal that really has none."], "caution": "The crystal's structure or ground state is in some doubt; see the notes after the results.", "structure": {"cell": {"a": 5.667, "b": 5.949, "c": 9.815, "beta": 124.4}, "sites": [["Ca", "2a", 0, 0, 0], ["La", "4e", 0.2678, 0.0577, 0.7502], ["Rh", "2d", 0.5, 0, 0.5], ["O", "4e", 0.1616, 0.0413, 0.2697], ["O", "4e", 0.2683, 0.6859, 0.0514], ["O", "4e", 0.3805, 0.214, 0.0638]], "relaxed_in": "r²SCAN", "starting_structure": "a calculated one from the Alexandria database"}, "ground_state": {"method": "r²SCAN", "program": "dft", "energy_above_hull_meV_per_atom": 2, "magnetic_order": "ferromagnetic"}, "notes_on_the_results": {"notes": ["The anisotropy is not settled, since second variation couldn't be solved, and self-consistent runs alone aren't made for an order of so low a symmetry. The finest k-mesh has 60 points, with a smearing of 0.05 eV.", "The remaining notes are on the crystal's structure and ground state.", "Without a U, the gap in r²SCAN of a compound with moments on an open d shell can be several times too narrow.", "The ground state leaves out spin–orbit coupling, which is strong on Rh, and can change or remove the moments, and with them the order and any gap."]}, "run_times": {"this_calculation": ["r²SCAN single point with force-theorem magnetic anisotropy, stopped by an error (20 atoms, 60 k-points, spin-polarised): 57 s on 16 vCPUs (AMD EPYC).", "r²SCAN single point (20 atoms, 60 k-points, spin-polarised): 25 s on 16 vCPUs (AMD EPYC).", "pymatgen, Ewald sums of magnetic dipoles: 1 s on 4 vCPUs (AMD EPYC).", "Together these used 22 vCPU-minutes."]}}